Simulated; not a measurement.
{"formula": "Y6MoO12", "space_group": "R-3", "property": "point defect", "of": {"defect": "N on O's site", "site": ["O", "18f", 0.038, 0.1828, 0.8879]}, "method": {"name": "r²SCAN supercell at one k-point, searched from several starting structures in PBEsol, corrected for its size, and set against HSE06's band edges, with the energies of the states that are stable or nearly so from a larger supercell of 152 atoms", "program": "VASP 6.6.1, with our DFT code for the band edges and the permittivity, and pydefect 0.10.1 for the correction", "known_error": "Twenty-four acceptors' levels were 0.26 eV from measured ones on average, and mostly too deep; formation energies were 0.5 eV off for Schottky and Frenkel pairs, nearly all in halides, and a like calculation of neutral oxygen vacancies was 0.8 eV off; those tests had no larger supercell, with which 21 acceptors' error fell from 0.22 to 0.16 eV."}, "notes": ["The remaining notes are on the crystal's structure and ground state.", "The gap in r²SCAN is typically 20 to 30% too narrow, by our tests."], "caution": "Some of these results are doubtful; see the notes after them.", "structure": {"cell": {"a": 9.75, "c": 9.326}, "sites": [["Y", "18f", 0.0424, 0.2551, 0.6439], ["Mo", "3a", 0, 0, 0], ["O", "18f", 0.032, 0.2235, 0.4003], ["O", "18f", 0.038, 0.1828, 0.8879]], "relaxed_in": "r²SCAN", "starting_structure": "a calculated one from the Materials Cloud three-dimensional crystals database, as copied in the data set Massive Atomic Diversity"}, "values": {"host_band_gap_eV": 3.64, "stable_charges": null, "transition_levels": [{"charges": "+3/+2", "above_valence_band_eV": 1.36, "below_conduction_band_eV": 2.28}, {"charges": "+2/+1", "above_valence_band_eV": null, "below_conduction_band_eV": null}, {"charges": "+1/-1", "above_valence_band_eV": null, "below_conduction_band_eV": null}], "formation_energy_with_fermi_level_at_valence_band_top_eV": {"+3": -1.79, "+2": -0.43, "+1": null, "0": 3.46, "-1": 4.58}, "formation_energy_with_fermi_level_in_mid_gap_eV": null, "growth_for_these_energies": {"favours_the_defect": "most", "chemical_potentials_from_elements_at_0_K_eV": {"N": -1.03, "O": -2.55}, "in_equilibrium_with": ["N₂ gas at 1000 K and 1 bar", "solid Y₂O₃ from the Materials Project", "solid Y₅Mo₂O₁₂ from the Materials Project"]}, "unpaired_electrons": {"+3": 2, "+2": 1, "+1": 0, "-1": 0}}, "ground_state": {"method": "r²SCAN", "program": "our DFT code", "energy_above_hull_meV_per_atom": 0, "magnetic_order": "none"}, "notes_on_the_results": {"notes": ["Charges from +3 to −1 were calculated, in a supercell of 76 atoms whose images lie 9.8 Å apart. There, at one mean-value k-point, away from Γ, VASP relaxed 79 defect structures with PBEsol, and then, with r²SCAN, the best at each charge that the defect held. A relaxation stops, often at its first step in the second functional, once it is predicted to gain under 4 meV more in the first or 8 meV in the second, and that gain is counted. One that runs out of steps may have up to 50 meV left. The size correction (after Kumagai and Oba) uses a static permittivity of 18 to 32 by axis. Each of two sites of O had its own search through the charges. The numbers here are for the site O2, on which the defect costs least in r²SCAN, to within 0.05 eV, at a charge of +2.", "Aligned by the mean electrostatic potential, HSE06's valence-band top lies 0.75 eV below r²SCAN's, and its conduction-band bottom 0.26 eV above r²SCAN's, whose gap is 2.64 eV with the supercell's settings. Unless it is said below, a deep level stays put while those edges move, so its depth changes by that edge's shift.", "With r²SCAN, VASP also relaxed the states that are stable or nearly so in a larger supercell, of 152 atoms whose images lie 12.9 Å apart, and corrected them likewise. That changed their energies by +0.09 eV at +3, +0.04 eV at +2, +0.03 eV at +1, −0.06 eV at 0 and +0.03 eV at −1. The results include those changes, while the structures and any other state's energy are the first cell's. Counting from the valence-band top, the first cell alone gave (+3/+2) at 1.41 eV; (+2/−1) at 1.67 eV. Not all of that is settled.", "At a charge of −1, it has 1 Mo at 1.74 Å and 3 Y at 2.39 to 2.72 Å, where O had 1 Mo at 1.93 Å and 3 Y at 2.38 to 2.67 Å. At a charge of +2, with one unpaired electron and 75% of the atoms' spin on one N and one O, it has 1 O at 1.32 Å, 1 Mo at 2.07 Å and 1 Y at 2.40 Å, where O had 1 Mo at 1.93 Å and 3 Y at 2.38 to 2.67 Å (of which 2 Y are now 3.11 to 3.33 Å away), and lies 0.8 Å off the site, and one O atom has moved 1.3 Å towards the defect's site. At a charge of +3, with two unpaired electrons and 83% of the atoms' spin on one N and one O, it has 1 O at 1.26 Å and 1 Y at 2.47 Å, where O had 1 Mo at 1.93 Å and 3 Y at 2.38 to 2.67 Å (of which 2 Y are now 3.01 to 3.48 Å away and 1 Mo is now 2.31 Å away), and lies 0.9 Å off the site, and one O atom has moved 1.2 Å towards the defect's site.", "The levels on the other site are only for information, and are from r²SCAN's energies in the first supercell, counted from HSE06's valence-band top. On O1 it costs 1.08 eV more in mid-gap, and has (+3/+2) at 1.71 eV; (+2/0) at 1.95 eV; (0/−1) at 2.46 eV.", "The closed shell at a charge of +1 came out unstable beside a stable open one, from whose structure it wasn't started. So a lower form or spin of it may have been missed, and its energy and levels aren't settled. That charge may be the lowest in mid-gap, so the energy there isn't settled.", "These numbers aren't settled, and are only for information. The charges that came out stable are +3, +2 and −1. With the Fermi level at the valence-band top, the formation energy came out at 1.53 eV at a charge of +1. Counted from the valence-band top, the runs put the level (+2/−1) at 1.67 eV. In mid-gap the formation energy came out at 2.76 eV.", "N₂ and O₂ are taken as no richer than at 1000 K and 1 bar, and all else is at 0 K. With the Fermi level less than 0.60 eV above the valence-band top its energy is below zero, so it would form until it had pushed the Fermi level back.", "Its structure at a charge of +1 isn't described here, and may differ by bonds that are broken or made. Each charge's spin was chosen at a k-point that splits degenerate levels, and in PBEsol unless another came close there, so a higher one may be the true one. Only the nearest neighbours are listed, so longer bonds may be left out. An element's sites are numbered in the order in which the structure lists them. In such a compound of Mo, HSE06's gap may be too wide as well as too narrow, and the levels' depths err with it. The edges' error also passes into the formation energies of charged states, and of those with a shallow or localised carrier."]}, "run_times": {"this_property": ["Our DFT code, r²SCAN single point (19 atoms, 54 k-points): 7 s on 4 vCPUs (Intel Xeon 6975P-C).", "Our DFT code, HSE06 single point with band energies (19 atoms, 54 k-points, bands at 5 k-points): 1.8 min on 16 vCPUs (AMD EPYC).", "Our DFT code, r²SCAN single point with band energies (19 atoms, 100 k-points, bands at 4 k-points): 10 s on 4 vCPUs (Intel Xeon Platinum 8488C).", "Our DFT code, r²SCAN DFPT Γ-point phonons, permittivity and Born charges with their ground state (19 atoms, 81 k-points, further k-points of its own for the field's response): 40 s on 16 vCPUs (AMD EPYC).", "pydefect, finite-size charge corrections, 96 runs: 2 to 4 s each on 4 vCPUs, summing to 4.4 min.", "Its runs, timed or not, include those on the perfect crystal, and any on an element, but not those behind its hull of competing phases."]}}